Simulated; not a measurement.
{"formula": "LaAu4Zn6", "space_group": "P-6m2", "property": "orbital make-up of the electronic states", "method": {"name": "r²SCAN, with Löwdin's projections of the states", "program": "our DFT code", "known_error": "In our tests on 61 crystals, our DFT code and VASP agreed within 0.05 eV on a centre and 1 point on a share nine times in ten, but another choice of orbitals often changes a share by 10 to 60% of itself, and typically moves a centre by 0.1 eV, or by 0.3 for an early metal's d and 0.7 for a metal's p."}, "notes": ["Our DFT code projects the states on free atoms' orbitals, made orthogonal by Löwdin's method, and our own script averages over energy, so counts and shares are approximate.", "A shell's centre is the mean energy of the middle 80% of its filled states, over all its element's atoms, and its marks are the means around their 10% and 90% points. Its count includes its share of the bonds, so a formally empty shell has one too.", "In our tests against measurement (in arXiv:1505.05245 and arXiv:2007.11150), r²SCAN put the d states of Zn and Cd 1.6 to 3.2 eV too high.", "Energies are from the Fermi level, and states are counted down to −12 eV, or −17 for La 5d and Zn 3d. A shell may have gaps between its marks, so its centre is a mean and needn't be a level. Weight in a distant band can pull a mark far out, and the centre too.", "Densities of states are of both spins, and are converged to about 5%, except beside narrow peaks and in dips. Those at the Fermi level are averaged over about 0.1 eV, so beside a steep edge they take in its tail.", "The d shell of La is wide enough to take in part of the neighbours' states, so its weight in the filled states and at the Fermi level can be too high.", "The f shell of La is empty in the free atom, so its count is mixed in from other states, and its weight in the filled states and at the Fermi level depends much on the projection.", "These states are calculated without spin–orbit coupling, which would split Au 5d."], "caution": "Some of these results are doubtful; see the notes after them.", "values": {"filled_shells": {"La 5d": {"electrons_per_atom": 2.5, "centre_eV": -2.45, "lower_mark_eV": -6.4, "upper_mark_eV": -0.2}, "La 4f": {"electrons_per_atom": 0.2, "centre_eV": -2.03, "lower_mark_eV": -5.6, "upper_mark_eV": -0.2}, "Au 5d": {"electrons_per_atom": 9.7, "centre_eV": -5.07, "lower_mark_eV": -6.9, "upper_mark_eV": -3.9}, "Zn 3d": {"electrons_per_atom": 10.0, "centre_eV": -7.53, "lower_mark_eV": -8.0, "upper_mark_eV": -6.6}}, "states_at_the_fermi_level_per_eV_per_atom": 0.41, "mean_states_per_eV_per_atom_in_ranges_from_the_fermi_level": {"−1.5 to 0 eV": 0.34, "−0.3 to 0 eV": 0.43, "0 to 0.3 eV": 0.37, "0 to 1.5 eV": 0.33}, "shares_at_the_fermi_level_percent": {"La 5d": 24, "Au 5d": 7, "La 4f": 2, "Zn 3d": 1, "the rest": 66}, "states_at_the_fermi_level_per_eV_per_atom_of_its_element": {"La 5d": 1.09, "La 4f": 0.11, "Au 5d": 0.08, "Zn 3d": 0.007}}, "structure": {"cell": {"a": 7.326, "c": 4.256}, "sites": [["La", "1a", 0, 0, 0], ["Au", "1c", "1/3", "2/3", 0], ["Au", "3k", 0.8021, 0.1979, 0.5], ["Zn", "3j", 0.5391, 0.4609, 0], ["Zn", "3k", 0.208, 0.792, 0.5]], "relaxed_in": "r²SCAN", "starting_structure": "a calculated one from the Alexandria database"}, "ground_state": {"method": "r²SCAN", "program": "our DFT code", "energy_above_hull_meV_per_atom": 10, "magnetic_order": "none"}, "notes_on_the_results": {"notes": ["Within 1.5 eV of the Fermi level the density of states, per eV and atom and averaged over about 0.1 eV, is highest (0.45) at the upper end of that range. Within 1.5 eV of the Fermi level it is lowest (0.24) at −0.80 eV.", "The rest of the states lies in shells that aren't named, such as most elements' outer s, or in no orbital, as between the atoms. At the Fermi level it is so large that the named shells are a poor description. Most metals' empty p shells aren't projected on, so their neighbours' counts and shares take in part of that weight."]}, "run_times": {"this_property": ["Our DFT code, r²SCAN single point with density of states (11 atoms, 288 k-points, 1,936-point k-mesh for the density of states): 34 s on 16 vCPUs (AMD EPYC)."]}}